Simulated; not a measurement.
{"material": "amorphous Be₀.₉Ti₀.₁O₁.₁ on Si", "family": "amorphous insulators on silicon, germanium and other cubic channels", "design": {"channel": "Si", "host": "Be", "guest": "Ti", "share": 0.1, "nitrogen": 0}, "what": "one cell of amorphous Be₀.₉Ti₀.₁O₁.₁", "formula": "Be61Ti7O75", "method": "Quenched from the melt with the learned potential PET-MAD, which also gave the vibrations, and relaxed with its cell in r²SCAN (our DFT code). The gap with vibrations is from one snapshot, so its difference from the gap at rest is noisy. A gap is at Γ. It passes over one filled level for every 20 anions, and up to as many empty ones that are spread over fewer than ten atoms. The optical permittivity is from r²SCAN in VASP.", "check_against_measurements": {"summary": "This method failed its check, against internal photoemission from one group on 12 channels and photoemission from seven groups on silicon. Between channels, a change in the insulator's conduction edge over the channel's valence edge was 0.68 eV off (root mean square), where 0.5 was allowed and predicting no change gives 0.70. A change of insulator was 0.69 eV off for electrons, against 0.64, and 0.87 for holes, against 0.92. Without silica, both were about twice as far off as predicting no change. Against internal photoemission, the conduction edges of insulators other than silica lay 0.5 eV too low on silicon, on average, and 0.5 eV too high on germanium. Barriers for holes were 0.7 eV too high on average, and Al₂O₃'s and HfO₂'s on silicon 0.9 to 2.3 eV too high. Nine of the alloy channels weren't compared, SiGe among them. The channel's gap, which the barrier for electrons subtracts, is unchecked, as are the density, the permittivity and the bonds.", "properties": {}}, "caveats": ["By our own rule, a cell is partly crystallised if its cations' strongest Bragg peak is over half a perfect crystal's. Glassy ones have 0.15 to 0.4 of it, and some lie between.", "The hybrid's gaps of these glasses can miss those of real films by about 2 eV either way. Silica's is 9.9 eV against a measured 8.9 (Afanas'ev and Stesmans, 2000)."], "quench_ps": 15.3, "partly_crystallised": false, "density_g_cm3": 2.596, "optical_permittivity_zz": 2.995, "gap_ev": {"r2scan": 3.737, "hse06": 5.099, "dielectric_dependent_pbe0": 6.771, "dielectric_dependent_pbe0_with_vibrations": 6.777}, "cations": {"Be": {"anions_around": 3.623, "median_bond_angstrom": 1.605}, "Ti": {"anions_around": 5.429, "median_bond_angstrom": 1.9}}, "largest_force_left_ev_angstrom": 0.033, "structure_from_learned_potential": {"lattice_angstrom": [[11.009, 0.0, 0.0], [0.0, 11.009, 0.0], [0.0, 0.0, 11.009]], "sites_fractional": [["O", 0.4129, 0.4135, 0.2064], ["Be", 0.7493, 0.4311, 0.1325], ["O", 0.6282, 0.1558, 0.7401], ["O", 0.5078, 0.5972, 0.0274], ["O", 0.6465, 0.0115, 0.1454], ["O", 0.8449, 0.3506, 0.4366], ["O", 0.8818, 0.2414, 0.6415], ["Be", 0.7134, 0.1021, 0.8614], ["O", 0.2181, 0.1262, 0.594], ["O", 0.8114, 0.7221, 0.6081], ["O", 0.6138, 0.5568, 0.6729], ["Ti", 0.6196, 0.3252, 0.7475], ["O", 0.6144, 0.3858, 0.121], ["Be", 0.8599, 0.1266, 0.5402], ["O", 0.8981, 0.721, 0.0318], ["O", 0.9037, 0.8373, 0.8146], ["Be", 0.3907, 0.2633, 0.144], ["O", 0.9613, 0.3487, 0.8485], ["Be", 0.1895, 0.4828, 0.8908], ["O", 0.6029, 0.9392, 0.6334], ["O", 0.1421, 0.5267, 0.7564], ["Be", 0.8924, 0.5901, 0.2681], ["Be", 0.2228, 0.0217, 0.4865], ["O", 0.3739, 0.5384, 0.6682], ["O", 0.5586, 0.6167, 0.2345], ["Be", 0.2102, 0.0972, 0.7475], ["Be", 0.784, 0.0342, 0.1206], ["Be", 0.5155, 0.4997, 0.142], ["Be", 0.547, 0.3313, 0.256], ["Be", 0.7716, 0.6858, 0.4558], ["O", 0.8574, 0.1538, 0.1341], ["Be", 0.3208, 0.2033, 0.5193], ["Be", 0.5742, 0.9364, 0.7815], ["Be", 0.2819, 0.4683, 0.2283], ["O", 0.4416, 0.9242, 0.8214], ["O", 0.7546, 0.4139, 0.7993], ["O", 0.7159, 0.6783, 0.8494], ["Ti", 0.5283, 0.6589, 0.3905], ["Be", 0.3798, 0.7962, 0.8372], ["O", 0.913, 0.4713, 0.6462], ["O", 0.8587, 0.1277, 0.855], ["Be", 0.1768, 0.2988, 0.0603], ["Be", 0.0079, 0.5154, 0.7426], ["Be", 0.0298, 0.0538, 0.3634], ["Be", 0.1321, 0.5619, 0.1259], ["Ti", 0.5926, 0.1, 0.5842], ["Be", 0.0052, 0.181, 0.162], ["O", 0.2665, 0.8914, 0.5535], ["O", 0.8986, 0.0201, 0.6343], ["O", 0.3201, 0.5368, 0.8806], ["O", 0.4781, 0.7434, 0.5913], ["Be", 0.397, 0.633, 0.9452], ["Be", 0.3921, 0.4652, 0.7864], ["O", 0.6421, 0.7796, 0.033], ["Be", 0.4084, 0.8756, 0.2732], ["Be", 0.3523, 0.798, 0.6092], ["Be", 0.7066, 0.2869, 0.4615], ["O", 0.017, 0.844, 0.2204], ["Be", 0.0026, 0.7562, 0.3249], ["O", 0.475, 0.9908, 0.319], ["O", 0.1707, 0.4238, 0.1343], ["Be", 0.3576, 0.2588, 0.8954], ["Be", 0.0822, 0.2687, 0.877], ["Be", 0.9747, 0.8387, 0.0845], ["O", 0.3253, 0.1438, 0.8215], ["O", 0.1781, 0.9618, 0.7903], ["O", 0.1101, 0.9538, 0.4158], ["Be", 0.1143, 0.2208, 0.6234], ["O", 0.2929, 0.9815, 0.9993], ["O", 0.8361, 0.4026, 0.0273], ["O", 0.884, 0.694, 0.3644], ["O", 0.718, 0.1407, 0.491], ["Be", 0.1739, 0.9426, 0.9317], ["Be", 0.6115, 0.4884, 0.5383], ["Be", 0.9355, 0.1324, 0.7337], ["Be", 0.1842, 0.8609, 0.6924], ["O", 0.7943, 0.5003, 0.2398], ["O", 0.484, 0.6928, 0.8302], ["Be", 0.384, 0.4595, 0.5481], ["Be", 0.4939, 0.6392, 0.692], ["O", 0.0446, 0.2241, 0.0237], ["Ti", 0.914, 0.8551, 0.6589], ["O", 0.074, 0.3236, 0.5376], ["Ti", 0.7913, 0.8303, 0.9439], ["Be", 0.1286, 0.9276, 0.2451], ["Be", 0.5497, 0.0681, 0.2295], ["Be", 0.9338, 0.3598, 0.5512], ["O", 0.2779, 0.1245, 0.3805], ["O", 0.1376, 0.7217, 0.3878], ["O", 0.3092, 0.345, 0.5276], ["O", 0.9369, 0.1332, 0.42], ["Be", 0.1746, 0.7339, 0.9856], ["Be", 0.1418, 0.8316, 0.4878], ["Be", 0.2593, 0.6037, 0.7404], ["Be", 0.184, 0.3777, 0.4734], ["O", 0.0876, 0.0743, 0.2323], ["O", 0.2443, 0.6158, 0.2138], ["O", 0.4564, 0.1482, 0.5086], ["Be", 0.7458, 0.4496, 0.362], ["Be", 0.1413, 0.5902, 0.3258], ["Ti", 0.7712, 0.5952, 0.7201], ["O", 0.6303, 0.3436, 0.5844], ["Be", 0.5853, 0.8254, 0.5519], ["O", 0.258, 0.2188, 0.1503], ["Be", 0.8759, 0.3513, 0.7306], ["O", 0.466, 0.3522, 0.7995], ["O", 0.2088, 0.3363, 0.9155], ["Be", 0.5932, 0.6801, 0.9265], ["Be", 0.3295, 0.8683, 0.0783], ["O", 0.4888, 0.197, 0.2455], ["O", 0.648, 0.7751, 0.4377], ["O", 0.2793, 0.7502, 0.7281], ["O", 0.0951, 0.8464, 0.9954], ["O", 0.6838, 0.2164, 0.9551], ["Be", 0.9759, 0.6403, 0.9542], ["O", 0.6816, 0.959, 0.8694], ["Be", 0.5795, 0.2825, 0.0237], ["O", 0.4829, 0.5159, 0.4687], ["O", 0.0079, 0.2936, 0.2565], ["Be", 0.5386, 0.7056, 0.1229], ["Be", 0.2628, 0.7396, 0.2884], ["O", 0.6428, 0.3473, 0.3529], ["O", 0.7079, 0.5543, 0.4563], ["O", 0.1117, 0.6046, 0.989], ["Be", 0.0778, 0.4125, 0.2469], ["Be", 0.868, 0.4481, 0.9003], ["Ti", 0.8658, 0.2359, 0.9863], ["O", 0.2606, 0.8706, 0.2175], ["O", 0.4434, 0.2575, 0.0108], ["O", 0.3932, 0.7522, 0.3561], ["O", 0.8565, 0.934, 0.0555], ["O", 0.0269, 0.5607, 0.2344], ["O", 0.4662, 0.838, 0.1399], ["O", 0.0669, 0.8119, 0.6155], ["Be", 0.9285, 0.2614, 0.3637], ["O", 0.3144, 0.7527, 0.973], ["Be", 0.588, 0.8947, 0.0959], ["Be", 0.3597, 0.0229, 0.8826], ["Be", 0.2128, 0.1442, 0.2536], ["O", 0.9209, 0.5727, 0.8436], ["Be", 0.422, 0.1143, 0.3636], ["O", 0.1818, 0.4542, 0.3576], ["O", 0.0816, 0.1793, 0.7576]]}, "structure_after_r2scan": {"lattice_angstrom": [[11.027, 0.033, -0.098], [0.033, 10.988, 0.001], [-0.098, 0.001, 11.005]], "sites_fractional": [["O", 0.4124, 0.4137, 0.206], ["Be", 0.7476, 0.4305, 0.1295], ["O", 0.6287, 0.1473, 0.7325], ["O", 0.5095, 0.5974, 0.0291], ["O", 0.6445, 0.0138, 0.1445], ["O", 0.846, 0.3526, 0.4355], ["O", 0.8817, 0.244, 0.6412], ["Be", 0.7118, 0.1012, 0.8551], ["O", 0.2171, 0.1251, 0.5948], ["O", 0.8144, 0.7221, 0.6074], ["O", 0.6173, 0.5665, 0.6678], ["Ti", 0.6319, 0.3189, 0.752], ["O", 0.6127, 0.3838, 0.1179], ["Be", 0.8593, 0.1272, 0.5372], ["O", 0.8999, 0.7215, 0.0315], ["O", 0.9021, 0.8393, 0.8148], ["Be", 0.3888, 0.2636, 0.1461], ["O", 0.9611, 0.3477, 0.8505], ["Be", 0.1915, 0.4821, 0.8912], ["O", 0.604, 0.9342, 0.6343], ["O", 0.1443, 0.5279, 0.7567], ["Be", 0.8908, 0.5897, 0.2676], ["Be", 0.2214, 0.0207, 0.4868], ["O", 0.3764, 0.5369, 0.6708], ["O", 0.5603, 0.6151, 0.2359], ["Be", 0.2069, 0.0949, 0.7474], ["Be", 0.7817, 0.0351, 0.1194], ["Be", 0.5156, 0.499, 0.1426], ["Be", 0.5477, 0.3289, 0.2555], ["Be", 0.7721, 0.6858, 0.4554], ["O", 0.8523, 0.1569, 0.1294], ["Be", 0.3208, 0.2017, 0.5221], ["Be", 0.5727, 0.937, 0.7803], ["Be", 0.2821, 0.4678, 0.2291], ["O", 0.441, 0.9234, 0.8204], ["O", 0.7616, 0.4213, 0.7946], ["O", 0.7159, 0.6797, 0.8519], ["Ti", 0.5306, 0.6553, 0.3921], ["Be", 0.3804, 0.7949, 0.837], ["O", 0.9182, 0.4739, 0.6439], ["O", 0.8562, 0.1282, 0.8531], ["Be", 0.171, 0.2988, 0.065], ["Be", 0.0105, 0.5249, 0.7387], ["Be", 0.0273, 0.0529, 0.3611], ["Be", 0.1305, 0.5623, 0.1271], ["Ti", 0.5947, 0.0938, 0.5781], ["Be", 0.0011, 0.181, 0.1616], ["O", 0.2652, 0.8912, 0.5543], ["O", 0.8979, 0.0215, 0.6333], ["O", 0.3233, 0.5312, 0.885], ["O", 0.4759, 0.7433, 0.5914], ["Be", 0.3976, 0.6317, 0.9471], ["Be", 0.402, 0.4676, 0.7917], ["O", 0.6428, 0.7802, 0.0348], ["Be", 0.4114, 0.8746, 0.2749], ["Be", 0.3513, 0.7976, 0.6096], ["Be", 0.7063, 0.2891, 0.464], ["O", 0.0175, 0.8425, 0.2206], ["Be", 0.0018, 0.7544, 0.3245], ["O", 0.4778, 0.9901, 0.322], ["O", 0.1678, 0.4239, 0.1361], ["Be", 0.3349, 0.2495, 0.9121], ["Be", 0.0798, 0.2665, 0.877], ["Be", 0.9751, 0.8393, 0.0844], ["O", 0.3208, 0.1434, 0.8238], ["O", 0.1765, 0.9596, 0.7904], ["O", 0.1081, 0.9536, 0.4157], ["Be", 0.1131, 0.2198, 0.6227], ["O", 0.2938, 0.9807, 0.9987], ["O", 0.8341, 0.4054, 0.0244], ["O", 0.8828, 0.6943, 0.3636], ["O", 0.7182, 0.1414, 0.488], ["Be", 0.1736, 0.9416, 0.9319], ["Be", 0.6142, 0.4878, 0.5393], ["Be", 0.933, 0.1335, 0.7322], ["Be", 0.1827, 0.8587, 0.6927], ["O", 0.7933, 0.4995, 0.2379], ["O", 0.4839, 0.6901, 0.831], ["Be", 0.387, 0.4567, 0.5513], ["Be", 0.4944, 0.6396, 0.6912], ["O", 0.0417, 0.2229, 0.0247], ["Ti", 0.9135, 0.8561, 0.6591], ["O", 0.0747, 0.3232, 0.5363], ["Ti", 0.7903, 0.8301, 0.944], ["Be", 0.1285, 0.9261, 0.2449], ["Be", 0.5499, 0.0679, 0.2315], ["Be", 0.936, 0.3628, 0.5493], ["O", 0.2768, 0.1219, 0.3805], ["O", 0.1383, 0.7212, 0.3894], ["O", 0.31, 0.3435, 0.5308], ["O", 0.9356, 0.1332, 0.4176], ["Be", 0.1764, 0.7333, 0.987], ["Be", 0.14, 0.8312, 0.4886], ["Be", 0.2614, 0.6019, 0.7386], ["Be", 0.1848, 0.3774, 0.4749], ["O", 0.0853, 0.0738, 0.2309], ["O", 0.2432, 0.6158, 0.2151], ["O", 0.4553, 0.147, 0.5095], ["Be", 0.745, 0.4498, 0.3602], ["Be", 0.1421, 0.5905, 0.3268], ["Ti", 0.7713, 0.5982, 0.7211], ["O", 0.6378, 0.3465, 0.5866], ["Be", 0.5842, 0.8218, 0.553], ["O", 0.2561, 0.2186, 0.1518], ["Be", 0.8808, 0.3565, 0.7281], ["O", 0.4909, 0.3664, 0.8046], ["O", 0.2057, 0.3331, 0.9196], ["Be", 0.5941, 0.6799, 0.9278], ["Be", 0.3308, 0.8684, 0.0794], ["O", 0.4865, 0.1961, 0.247], ["O", 0.6472, 0.7741, 0.4396], ["O", 0.2795, 0.7483, 0.7276], ["O", 0.096, 0.8458, 0.9961], ["O", 0.6779, 0.2276, 0.9373], ["Be", 0.9786, 0.6426, 0.954], ["O", 0.6804, 0.9598, 0.87], ["Be", 0.573, 0.288, 0.0136], ["O", 0.4827, 0.5137, 0.471], ["O", 0.0055, 0.2945, 0.2557], ["Be", 0.5412, 0.7052, 0.1249], ["Be", 0.2648, 0.7396, 0.289], ["O", 0.6426, 0.3476, 0.3527], ["O", 0.7065, 0.5548, 0.4536], ["O", 0.1137, 0.6044, 0.9897], ["Be", 0.0766, 0.4129, 0.2486], ["Be", 0.8707, 0.4515, 0.8986], ["Ti", 0.8648, 0.239, 0.9819], ["O", 0.2614, 0.8709, 0.2177], ["O", 0.4372, 0.2578, 0.0115], ["O", 0.3952, 0.7514, 0.3555], ["O", 0.8555, 0.9347, 0.0567], ["O", 0.0259, 0.5618, 0.235], ["O", 0.4678, 0.838, 0.1413], ["O", 0.066, 0.8112, 0.6157], ["Be", 0.9273, 0.2627, 0.3627], ["O", 0.3153, 0.7516, 0.9731], ["Be", 0.588, 0.8953, 0.0961], ["Be", 0.3591, 0.0209, 0.8822], ["Be", 0.2108, 0.1423, 0.2536], ["O", 0.9252, 0.5757, 0.8429], ["Be", 0.4208, 0.1134, 0.3644], ["O", 0.1822, 0.4542, 0.3593], ["O", 0.08, 0.1784, 0.7571]]}, "run_times": ["r²SCAN and HSE06 on the channel's crystal in our DFT code (8 atoms): 26 s on 16 vCPUs (Intel Xeon).", "melt, quench and vibrations of the glass with PET-MAD, 6 runs (143 atoms): 4,485 to 5,767 s each on 4 vCPUs (AMD EPYC).", "r²SCAN relaxation of the glass in our DFT code, 6 runs (143 atoms): 129 to 551 s each on 16 vCPUs (AMD EPYC, Intel Xeon).", "levels of the glass in our DFT code, once with HSE06 and twice with dielectric-dependent PBE0, 6 runs (143 atoms): 207 to 788 s each on 16 vCPUs (AMD EPYC, Intel Xeon).", "melt and quench of the insulator on the channel with PET-MAD, 10 runs (261 atoms): 713 to 2,781 s each on 16 vCPUs (AMD EPYC, Intel Xeon).", "r²SCAN relaxation of the stack in our DFT code, 10 runs (261 atoms): 76 to 174 s each on 16 vCPUs (AMD EPYC, Intel Xeon)."]}